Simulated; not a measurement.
{"formula": "BaAu12Ga6", "space_group": "R-3m", "property": "orbital make-up of the electronic states", "method": {"name": "r²SCAN, with Löwdin's projections of the states", "program": "our DFT code", "known_error": "In our tests on 61 crystals, our DFT code and VASP agreed within 0.05 eV on a centre and 1 point on a share nine times in ten, but another choice of orbitals often changes a share by 10 to 60% of itself, and typically moves a centre by 0.1 eV, or by 0.3 for an early metal's d and 0.7 for a metal's p."}, "notes": ["Our DFT code projects the states on free atoms' orbitals, made orthogonal by Löwdin's method, and our own script averages over energy, so counts and shares are approximate.", "A shell's centre is the mean energy of the middle 80% of its filled states, over all its element's atoms, and its marks are the means around their 10% and 90% points. Its count includes its share of the bonds, so a formally empty shell has one too.", "Energies are from the Fermi level, and states are counted down to −12 eV, or −17 for Ba 5p, Ga 4s and Ga 4p. A shell may have gaps between its marks, so its centre is a mean and needn't be a level. Weight in a distant band can pull a mark far out, and the centre too.", "Densities of states are of both spins, and are converged to about 5%, except beside narrow peaks and in dips. Those at the Fermi level are averaged over about 0.1 eV, so beside a steep edge they take in its tail.", "The rest of the states lies in shells that aren't named, such as most elements' outer s, or in no orbital, as between the atoms. Most metals' empty p shells aren't projected on, so their neighbours' counts and shares take in part of that weight.", "The empty d shell of Ba is projected on for the shares, and not for the counts.", "The d shell of Ba is wide enough to take in part of the neighbours' states, so its weight at the Fermi level can be too high.", "These states are calculated without spin–orbit coupling, which would split Au 5d and Ba 5p."], "structure": {"cell": {"a": 11.678, "c": 9.371}, "sites": [["Ba", "3a", 0, 0, 0], ["Au", "18g", 0.3802, 0, 0.5], ["Au", "18h", 0.0843, 0.9157, 0.3112], ["Ga", "18h", 0.1408, 0.8592, 0.5935]], "relaxed_in": "r²SCAN", "starting_structure": "a calculated one from the Alexandria database"}, "values": {"filled_shells": {"Ba 5p": {"electrons_per_atom": 6.0, "centre_eV": -13.81, "lower_mark_eV": -13.9, "upper_mark_eV": -13.5}, "Au 5d": {"electrons_per_atom": 9.7, "centre_eV": -4.8, "lower_mark_eV": -6.4, "upper_mark_eV": -3.2}, "Ga 4s": {"electrons_per_atom": 1.4, "centre_eV": -6.79, "lower_mark_eV": -9.6, "upper_mark_eV": -1.3}, "Ga 4p": {"electrons_per_atom": 2.4, "centre_eV": -3.96, "lower_mark_eV": -7.5, "upper_mark_eV": -0.6}}, "states_at_the_fermi_level_per_eV_per_atom": 0.3, "mean_states_per_eV_per_atom_in_ranges_from_the_fermi_level": {"−1.5 to 0 eV": 0.33, "−0.3 to 0 eV": 0.33, "0 to 0.3 eV": 0.26, "0 to 1.5 eV": 0.3}, "shares_at_the_fermi_level_percent": {"Ga 4p": 39, "Au 5d": 22, "Ga 4s": 9, "Ba 5d": 8, "the rest": 22}, "states_at_the_fermi_level_per_eV_per_atom_of_its_element": {"Ba 5d": 0.46, "Au 5d": 0.1, "Ga 4s": 0.084, "Ga 4p": 0.37}}, "ground_state": {"method": "r²SCAN", "program": "our DFT code", "energy_above_hull_meV_per_atom": 79, "magnetic_order": "none"}, "notes_on_the_results": {"notes": ["Within 1.5 eV of the Fermi level the density of states, per eV and atom and averaged over about 0.1 eV, is highest (0.37) at +1.25 eV. Within 1.5 eV of the Fermi level it is lowest (0.24) at +0.25 eV."]}, "run_times": {"this_property": ["Our DFT code, r²SCAN single point with density of states, 2 runs (19 atoms, 5×5×5 k-mesh, 10×10×10 k-mesh for the density of states): 2.2 min each on 16 vCPUs (Intel Xeon).", "Of these, the runs added for the analysis of the shells (methods run: r²SCAN) used 35 vCPU-minutes.", "Of these, the runs added for the analysis of the Fermi level (methods run: r²SCAN) used 35 vCPU-minutes.", "A calculation may also rest on runs that weren't added for it."]}}